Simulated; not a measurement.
{"formula": "Li2Mg2NiIrSn2", "space_group": "P-4m2", "property": "electric field gradients and quadrupole couplings", "method": {"name": "r²SCAN", "program": "dft", "known_error": "In our tests on 74 crystals, 83 quadrupole couplings of various elements lay typically 10% from the measured ones, and within 25% four times in five, though small ones can be far off."}, "notes": ["Spin–orbit coupling is left out, which can move the gradients at and beside Ir and Sn. In our tests it moved some heavy elements' by next to nothing, and Bi's in Bi₂Se₃ by over half."], "caution": "Some of these results are doubtful; see the notes after them.", "structure": {"cell": {"a": 4.475, "c": 6.311}, "sites": [["Li", "1a", 0, 0, 0], ["Li", "1c", 0.5, 0.5, 0.5], ["Mg", "2g", 0, 0.5, 0.2495], ["Ni", "1b", 0.5, 0.5, 0], ["Ir", "1d", 0, 0, 0.5], ["Sn", "2g", 0, 0.5, 0.7571]], "relaxed_in": "r²SCAN", "starting_structure": "a calculated one from the Open Quantum Materials Database"}, "values": {"sites": null}, "ground_state": {"method": "r²SCAN", "program": "dft", "energy_above_hull_meV_per_atom": 4, "magnetic_order": "none"}, "notes_on_the_results": {"notes": ["The gradients are for atoms at rest. Vzz is the tensor's principal value of largest size, in 10²¹ V/m², and η its asymmetry. C_Q is the size of eQVzz/h, for ¹⁹¹Ir, which has spin 3/2 and Q = +816 mb (Stone, IAEA, INDC(NDS)-0833, 2021). A site's number counts its element's sites in the structure's order. None is given as a value, since a gradient at Ir didn't settle.", "The gradient at Ir didn't settle, since its Vzz of about −0.09 changes by 0.20 on a coarser mesh of k-points.", "Vzz at other sites: Li1 −0.03, Li2 +0.03, Mg +0.68 (with η = 0.95, so of unsure sign), Ni −0.86, Sn +0.64. Vzz at Sn is unsure, since it changes much with the k-points.", "At another element's site that isn't called unsure, a coarser mesh of k-points may change the gradient by up to a quarter, or by 0.04 × 10²¹ V/m² where it is small."]}, "run_times": {"this_property": ["r²SCAN single point with electric field gradients (8 atoms, 2,916 k-points, 800 eV cutoff): 81 s on 16 vCPUs (Intel Xeon).", "r²SCAN single point with electric field gradients (8 atoms, 1,372 k-points, 800 eV cutoff): 61 s on 4 vCPUs (AMD EPYC).", "Together these used 26 vCPU-minutes."]}}